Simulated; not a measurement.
{"formula": "Ba4Rh", "space_group": "Cmce", "property": "orbital make-up of the electronic states", "method": {"name": "r²SCAN+rVV10, with Löwdin's projections of the states", "program": "our DFT code", "known_error": "In our tests on 61 crystals, our DFT code and VASP agreed within 0.05 eV on a centre and 1 point on a share nine times in ten, but another choice of orbitals often changes a share by 10 to 60% of itself, and typically moves a centre by 0.1 eV, or by 0.3 for an early metal's d and 0.7 for a metal's p."}, "notes": ["Our DFT code projects the states on free atoms' orbitals, made orthogonal by Löwdin's method, and our own script averages over energy, so counts and shares are approximate.", "A shell's centre is the mean energy of the middle 80% of its filled states, over all its element's atoms, and its marks are the means around their 10% and 90% points. Its count includes its share of the bonds, so a formally empty shell has one too.", "Energies are from the Fermi level, and states are counted down to −12 eV, or −17 for Ba 5p. A shell may have gaps between its marks, so its centre is a mean and needn't be a level. Weight in a distant band can pull a mark far out, and the centre too.", "Densities of states are of both spins, and are converged to about 5%, except beside narrow peaks and in dips. Those at the Fermi level are averaged over about 0.1 eV, so beside a steep edge they take in its tail.", "The rest of the states lies in shells that aren't named, such as most elements' outer s, or in no orbital, as between the atoms. Most metals' empty p shells aren't projected on, so their neighbours' counts and shares take in part of that weight.", "The empty d shell of Ba is projected on for the shares, and not for the counts.", "The d shell of Ba is wide enough to take in part of the neighbours' states, so its weight at the Fermi level can be too high.", "These states are calculated without spin–orbit coupling, which would split Ba 5p.", "The remaining notes are on the crystal's structure and ground state.", "r²SCAN+rVV10 can give a metal moments that are too large, or that the real one lacks, and can choose the wrong order."], "caution": "The crystal's structure or ground state is in some doubt; see the notes after the results.", "structure": {"cell": {"a": 8.806, "b": 15.556, "c": 7.432}, "sites": [["Ba", "8e", 0.25, 0.0754, 0.25], ["Ba", "8f", 0, 0.1626, 0.7939], ["Rh", "4a", 0, 0, 0]], "relaxed_in": "r²SCAN+rVV10", "starting_structure": "a calculated one from the Open Quantum Materials Database"}, "values": {"filled_shells": {"Ba 5p": {"electrons_per_atom": 6.0, "centre_eV": -14.14, "lower_mark_eV": -14.5, "upper_mark_eV": -13.8}, "Rh 4d": {"electrons_per_atom": 9.1, "centre_eV": -1.8, "lower_mark_eV": -2.0, "upper_mark_eV": -1.4}}, "states_at_the_fermi_level_per_eV_per_atom": 0.72, "mean_states_per_eV_per_atom_in_ranges_from_the_fermi_level": {"−1.5 to 0 eV": 0.87, "−0.3 to 0 eV": 1.08, "0 to 0.3 eV": 0.52, "0 to 1.5 eV": 1.27}, "shares_at_the_fermi_level_percent": {"Ba 5d": 75, "Rh 4d": 3, "the rest": 23}, "states_at_the_fermi_level_per_eV_per_atom_of_its_element": {"Ba 5d": 0.67, "Rh 4d": 0.095}}, "ground_state": {"method": "r²SCAN+rVV10", "program": "our DFT code", "energy_above_hull_meV_per_atom": 8, "magnetic_order": "ferromagnetic", "kind_of_order_is_decided_in_this_method": false}, "notes_on_the_results": {"notes": ["Within 1.5 eV of the Fermi level the density of states, per eV and atom and averaged over about 0.1 eV, is highest (2.25) at +1.45 eV. Within 1.5 eV of the Fermi level it is lowest (0.45) at +0.25 eV.", "The remaining notes are on the crystal's structure and ground state.", "The crystal lies 8 meV per atom above another structure of this formula, one built by analogy with a form of RhSn₄, in space group P3_121.", "The magnetic order is undecided, since no order with opposed spins was tried."]}, "run_times": {"this_property": ["Our DFT code, r²SCAN+rVV10 single point with density of states, 2 runs (10 atoms, 5×5×5 k-mesh, 9×9×9 k-mesh for the density of states, spin-polarised): 2.7 to 4.7 min each on 16 vCPUs (Intel Xeon).", "Of these, the runs added for the analysis of the shells (methods run: r²SCAN+rVV10) used 76 vCPU-minutes.", "Of these, the runs added for the analysis of the Fermi level (methods run: r²SCAN+rVV10) used 44 vCPU-minutes.", "A calculation may also rest on runs that weren't added for it."]}}